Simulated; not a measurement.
{"formula": "C2H2F3KO4S", "space_group": "P2_1/c", "property": "one free layer's structure and bands, and the energy to peel it off the crystal", "method": {"name": "r²SCAN+rVV10, with HSE06 for the gap that is marked so", "program": "dft", "known_error": "In our tests its exfoliation energies lay within the wide scatter of measurements for three crystals and 35% under the one measurement for a fourth, the gaps of 11 monolayers were on average a fifth narrower than tunnelling spectra give on a substrate (which itself narrows them), and the ionisation energies of three dichalcogenides were within 0.15 eV of the usual values on a substrate, so that with the narrow gaps their affinities came out 0.4 to 0.6 eV too large, while wide-gap BN's ionisation energy was 1.5 eV too small. Those tests were all without HSE06."}, "notes": ["Energies are for each Å² that the layer has in the crystal.", "X lies along the layer's a, and Y along its b.", "The layer's values leave out spin–orbit coupling.", "The shortest contact between the crystal's layers is H–F.", "The layer was relaxed with about 14 Å of vacuum between its images, keeping its symmetry, and wasn't tested for distortions or unstable vibrations. Its cell is converged to about 0.3% by its stress, with any steps made between relaxations in fixed cells.", "The space group and the ground state are the bulk crystal's, as are the sizes of the errors in the later notes, though their warnings about the method hold for the layer too.", "The remaining notes are on the crystal's structure and ground state.", "The gap in r²SCAN+rVV10 is typically 20 to 30% too narrow, by our tests."], "caution": "Some of these results are doubtful; see the notes after them.", "values": {"exfoliation_energy_meV_per_Å2": null, "exfoliation_energy_without_relaxing_the_layer_meV_per_Å2": 10.3, "layer_band_gap_eV": null, "layer_spacing_in_the_crystal_Å": 11.04, "shortest_contact_between_layers_Å": 2.53}, "structure": {"free_layer": {"layer_group_in_its_standard_setting": "p2_1/b11", "cell": {"a": 6.969, "b": 9.22, "gamma": 90.0}, "columns": ["element", "x", "y", "height_Å"], "atoms": [["K", 0.1691, 0.8032, -0.736], ["K", 0.3309, 0.3032, -0.736], ["K", 0.6691, 0.6968, 0.736], ["K", 0.8309, 0.1968, 0.736], ["H", 0.6855, 0.5755, -4.7], ["H", 0.8145, 0.0755, -4.7], ["H", 0.6871, 0.6689, -3.139], ["H", 0.8129, 0.1689, -3.139], ["H", 0.1871, 0.8311, 3.139], ["H", 0.3129, 0.3311, 3.139], ["H", 0.1856, 0.9245, 4.7], ["H", 0.3144, 0.4245, 4.7], ["C", 0.6466, 0.5689, -3.646], ["C", 0.8534, 0.0689, -3.646], ["C", 0.069, 0.0513, -3.568], ["C", 0.431, 0.5513, -3.568], ["C", 0.569, 0.4487, 3.568], ["C", 0.931, 0.9487, 3.568], ["C", 0.1466, 0.9311, 3.646], ["C", 0.3534, 0.4311, 3.646], ["O", 0.7413, 0.4456, -3.103], ["O", 0.7587, 0.9456, -3.103], ["O", 0.5276, 0.8398, -1.651], ["O", 0.9724, 0.3398, -1.651], ["O", 0.5805, 0.1031, -1.545], ["O", 0.9195, 0.6031, -1.545], ["O", 0.682, 0.4372, -0.664], ["O", 0.818, 0.9373, -0.664], ["O", 0.182, 0.0628, 0.664], ["O", 0.318, 0.5628, 0.664], ["O", 0.0805, 0.3969, 1.545], ["O", 0.4195, 0.8969, 1.545], ["O", 0.0276, 0.6602, 1.651], ["O", 0.4724, 0.1602, 1.651], ["O", 0.2413, 0.0544, 3.103], ["O", 0.2587, 0.5544, 3.103], ["S", 0.663, 0.959, -1.623], ["S", 0.837, 0.459, -1.623], ["S", 0.163, 0.541, 1.623], ["S", 0.337, 0.041, 1.623], ["F", 0.1555, 0.1588, -4.237], ["F", 0.3445, 0.6588, -4.237], ["F", 0.1278, 0.9247, -4.092], ["F", 0.3722, 0.4247, -4.092], ["F", 0.1352, 0.0546, -2.297], ["F", 0.3648, 0.5546, -2.297], ["F", 0.6352, 0.4454, 2.297], ["F", 0.8648, 0.9454, 2.297], ["F", 0.6278, 0.5753, 4.092], ["F", 0.8722, 0.0753, 4.092], ["F", 0.6555, 0.3412, 4.237], ["F", 0.8445, 0.8411, 4.237]], "relaxed_in": "r²SCAN+rVV10"}, "bulk_crystal": {"cell": {"a": 11.562, "b": 6.97, "c": 8.917, "beta": 107.25}, "sites": [["K", "4e", 0.0681, 0.1679, 0.2109], ["H", "4e", 0.261, 0.6359, 0.466], ["H", "4e", 0.4049, 0.7477, 0.543], ["C", "4e", 0.3331, 0.6698, 0.5729], ["C", "4e", 0.3836, 0.0163, 0.1518], ["O", "4e", 0.076, 0.6851, 0.5931], ["O", "4e", 0.1444, 0.5273, 0.2478], ["O", "4e", 0.1418, 0.5411, 0.9724], ["O", "4e", 0.2909, 0.7191, 0.1809], ["S", "4e", 0.153, 0.6447, 0.117], ["F", "4e", 0.2993, 0.1191, 0.1949], ["F", "4e", 0.4225, 0.1262, 0.0532], ["F", "4e", 0.4763, -0.0107, 0.2823]], "relaxed_in": "r²SCAN+rVV10", "starting_structure": "a measured one from the Crystallography Open Database"}}, "ground_state": {"method": "r²SCAN+rVV10", "program": "dft", "energy_above_hull_meV_per_atom": 221, "magnetic_order": "none"}, "notes_on_the_results": {"notes": ["As the free layer relaxes it breaks or forms bonds (F–K goes from 4.60 to 3.09 Å), so it's no longer the crystal's layer. So the relaxed layer's figures are unreliable, and none is given as a value. Its structure is given as its runs left it.", "The layer changes its shape when it's freed, with atoms moving by up to 1.6 Å.", "The layer's gap comes out indirect, with its valence top at a point 0.7 of the way from Γ to X and its conduction bottom at Γ, but by under 0.1 eV, too little for the method to settle.", "In HSE06, by the DFT code, at the same positions and without spin–orbit coupling, the layer's gap is 7.25 eV, direct or nearly so. The crystal's gap in HSE06 is 7.75 eV.", "The lowest empty level lies so near the vacuum's that it may be a diffuse state, which spreads out from the layer's faces. Its depth, and so the gap and the affinity, can depend much on the functional."]}, "run_times": {"this_property": ["r²SCAN+rVV10 single point, 12 runs (52 atoms): from 13 s to 20 s (both of those: 36 k-points) on 16 vCPUs (AMD EPYC), summing to 3.4 min.", "r²SCAN+rVV10 relaxation in a fixed cell, 9 runs (52 atoms): from 35 s (12 k-points, cell with vacuum, 7 steps) to 1.9 min (12 k-points, cell with vacuum, 22 steps) on 16 vCPUs (AMD EPYC), summing to 8.8 min.", "r²SCAN+rVV10 single point with band energies, 2 runs (52 atoms, 12 k-points, cell with vacuum): 39 s (bands at 20 k-points) and 62 s (bands at 40 k-points) on 16 vCPUs (AMD EPYC).", "HSE06 single point with band energies (52 atoms, 4 k-points, bands at 1 k-point, cell with vacuum): 46 s on 32 vCPUs (AMD EPYC).", "HSE06 single point with band energies (52 atoms, 8 k-points, bands at 1 k-point): 39 s on 16 vCPUs (AMD EPYC).", "Together these used 4.3 vCPU-hours."]}}